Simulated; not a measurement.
{"formula": "ScRu5Al4", "space_group": "P4/mmm", "property": "Mössbauer parameters", "of": {"nucleus": "99Ru"}, "method": {"name": "r²SCAN", "program": "dft", "known_error": "In our tests its isomer shifts missed 11 measured ones by 0.06 mm/s on average, of a range of 1.9."}, "notes": ["The parameters are for atoms at rest. Velocities are for the γ ray of 89.4 keV. The coupling is eQVzz, for the excited level's tabulated quadrupole moment Q of +231 mb (Stone, IAEA, INDC(NDS)-0833, 2021). A site's number counts its element's sites in the structure's order.", "The isomer shift is against Ru metal, from the density at the nucleus by a straight line that is fitted to the measured shifts of 11 sites. Four of those are complex ions, which we calculated in salts of our own choice. We haven't compared this nucleus's calculated couplings with measured ones."], "structure": {"cell": {"a": 3.033, "c": 15.087}, "sites": [["Sc", "1a", 0, 0, 0], ["Ru", "1d", 0.5, 0.5, 0.5], ["Ru", "2h", 0.5, 0.5, 0.1118], ["Ru", "2h", 0.5, 0.5, 0.3054], ["Al", "2g", 0, 0, 0.208], ["Al", "2g", 0, 0, 0.4025]], "relaxed_in": "r²SCAN", "starting_structure": "a calculated one from the Alexandria database"}, "values": {"sites": {"Ru1": {"isomer_shift_mm_per_s": -0.4, "quadrupole_coupling_mm_per_s": -0.08, "Vzz_1e21_V_per_m2": -1.08, "asymmetry": 0, "Vzz_axis": "along c"}, "Ru2": {"isomer_shift_mm_per_s": -0.26, "quadrupole_coupling_mm_per_s": 0.09, "Vzz_1e21_V_per_m2": 1.13, "asymmetry": 0, "Vzz_axis": "along c"}, "Ru3": {"isomer_shift_mm_per_s": -0.4, "quadrupole_coupling_mm_per_s": -0.04, "Vzz_1e21_V_per_m2": -0.52, "asymmetry": 0, "Vzz_axis": "along c"}}, "mean_isomer_shift_mm_per_s": -0.34}, "ground_state": {"method": "r²SCAN", "program": "dft", "energy_above_hull_meV_per_atom": 30, "magnetic_order": "none"}, "notes_on_the_results": {"notes": ["By Löwdin's projections, Ru1's d orbitals hold 7.59 electrons, and dxy + dx²−y² − (dxz + dyz)/2 − dz² is +0.02, with z along the axis of Vzz; Ru2's d orbitals hold 7.59 electrons, and dxy + dx²−y² − (dxz + dyz)/2 − dz² is −0.05, with z along the axis of Vzz; Ru3's d orbitals hold 7.59 electrons, and dxy + dx²−y² − (dxz + dyz)/2 − dz² is +0.03, with z along the axis of Vzz. These counts move charge from anions to cations, so they compare only between sites with like neighbours, and to about 0.03 electron. A positive imbalance makes Vzz more positive, but uneven p orbitals, which aren't counted, often outweigh it."]}, "run_times": {"this_property": ["r²SCAN single point with electric field gradients (10 atoms, 2,888 k-points): 14 s on 16 vCPUs (AMD EPYC).", "r²SCAN single point with electric field gradients (10 atoms, 1,350 k-points): 30 s on 4 vCPUs (AMD EPYC).", "r²SCAN single point (10 atoms, 676 k-points): 18 s on 4 vCPUs (AMD EPYC).", "Together these used 6.9 vCPU-minutes."]}}